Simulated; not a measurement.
{"formula": "PbTe", "space_group": "P6_3/mmc", "property": "lattice thermal conductivity", "of": {"temperature_K": 300}, "method": {"name": "the phonons' Boltzmann equation with three-phonon, four-phonon and isotope scattering, and wave-like tunnelling between branches, on forces from r²SCAN+rVV10", "program": "The DFT code, phono3py 4.13 and FourPhonon 1.3, with our own scripts for the force constants", "known_error": "In our tests near 300 K, some in PBEsol, crystals that were too anharmonic for this method or had imaginary modes came out at 0.3 to 4 times the measured value."}, "notes": ["Wavevectors q are in the reciprocal axes of the conventional cell.", "The vibrations are calculated without spin–orbit coupling, which can shift them with such heavy atoms.", "The remaining notes are on the crystal's structure and ground state.", "Without spin–orbit coupling, the gap in r²SCAN+rVV10 of a compound of Pb, Bi or Po can be far wider than the real one, as it is in PbTe and Bi₂Te₃.", "With spin–orbit coupling a gap in r²SCAN+rVV10 is usually too narrow, so it needn't be nearer the real one than the gap without."], "caution": "Some of these results are doubtful; see the notes after them.", "structure": {"cell": {"a": 4.503, "c": 7.903}, "sites": [["Pb", "2a", 0, 0, 0], ["Te", "2c", "1/3", "2/3", 0.25]], "relaxed_in": "r²SCAN+rVV10", "starting_structure": "a calculated one from the Materials Project"}, "values": {"conductivity_W_per_m_K": null}, "ground_state": {"method": "r²SCAN+rVV10", "program": "dft", "energy_above_hull_meV_per_atom": 44, "magnetic_order": "none"}, "notes_on_the_results": {"notes": ["The conductivity isn't settled, since at 300 K the calculated widths of its phonons are on average 9.1% of their frequencies, and we trust this perturbation theory only up to 8%. The fitted force constants give no imaginary phonon.", "The solution itself came to 0.86 W/(m K), as a mean over directions. That and the figures below may be far off, and count as no values. In our tests, crystals that were too anharmonic mostly came out at 0.4 to 0.9 times their measured conductivities, but CuI at 4 times. The force constants were fitted to the forces in 84 randomly displaced supercells, with Born charges found by perturbation theory with r²SCAN.", "By direction, the solution came to 0.73 W/(m K) in the plane of a and b, and 1.13 along c.", "The heat capacity is 1.18 MJ/(m³ K). In displacements as large as classical thermal motion's, the cubic forces are 26% of the harmonic ones. The strongest bonds set that figure, which says little of a loosely held atom. Over all the modes, most of which carry little heat, the phonons' widths are on average 9.1% of their frequencies. Four-phonon collisions make 13% of the scattering of those that carry the heat.", "Half of the heat is carried by phonons below 28 cm⁻¹, and nine tenths below 79, in a spectrum that reaches 123. Half is carried by free paths of over 5.8 nm, in modes that hold 2.3% of the heat capacity. Half is carried by phonons that are faster than 1.2 km/s, and half by those that live longer than 3.9 ps. These medians follow whichever modes still carry the heat, so more scattering can raise them.", "By frequency, in steps of 10 cm⁻¹ from zero, the shares of the heat are 18, 21, 14, 12, 6, 7, 6, 7 and 5%, with 4% above 90. By branch, counted from the lowest at each wavevector, the first 6 carry 39, 14, 14, 2, 9 and 5%, and the other 6 together 18%.", "These are the 8 modes with the largest shares of the heat on this mesh of 3,971 wavevectors, each with its number of equivalent wavevectors, its frequency, speed and lifetime, and their joint share: branch 1 at q = (1/19, 0, 0), ×6, 5 cm⁻¹, 1.1 km/s, 530 ps, 7.9%; branch 1 at q = (1/19, 0, 1/11), ×12, 7 cm⁻¹, 1.2 km/s, 180 ps, 5.5%; branch 3 at q = (1/19, 0, 0), ×6, 12 cm⁻¹, 2.6 km/s, 39 ps, 3.2%; branch 3 at q = (1/19, 0, 1/11), ×12, 20 cm⁻¹, 3.3 km/s, 8.8 ps, 1.9%; branch 1 at q = (1/19, 1/19, 0), ×6, 9 cm⁻¹, 1.2 km/s, 150 ps, 1.8%; branch 2 at q = (1/19, 0, 1/11), ×12, 10 cm⁻¹, 1.8 km/s, 24 ps, 1.6%; branch 1 at q = (1/19, 0, 2/11), ×12, 13 cm⁻¹, 2.0 km/s, 22 ps, 1.4%; branch 1 at q = (2/19, 0, 0), ×6, 10 cm⁻¹, 1.0 km/s, 120 ps, 1.0%. The modes nearest Γ also stand for the longer waves that the mesh misses, so their shares, and those of the lowest frequencies, depend on the mesh.", "It would be 14% higher without four-phonon scattering, the same with one isotope of each element, and 3% lower by relaxation times, which treat every collision as resisting the flow. Tunnelling between modes gives 17% of it, or 0.15 W/(m K), which is left out of the shares of the heat above. Our own correction for the longest sound waves, which phono3py's mesh samples poorly, gives 8% of the conductivity. In grains of 100 nm, whose walls scatter every phonon, it is 0.70 W/(m K), or 81% as much. That includes 0.15 W/(m K) of tunnelling, which was calculated again with the walls' scattering added to the modes' widths. Of the heat in those grains, tunnelling aside, half is carried below 35 cm⁻¹ and nine tenths below 83, and the lowest three branches carry 57%. With tunnelling, the conductivity within such a grain is 0.55 W/(m K) along a, 0.55 along b and 1.00 along c. Tunnelling isn't calculated again for the mean values without four-phonon scattering and with one isotope of each element, but is held at 0.15 W/(m K).", "By the fitted force constants, the lowest optical mode at Γ is 15 cm⁻¹, moving the atoms mostly along c, with 62% of its kinetic energy on Te and 38% on Pb; and the lowest mode of the waves that double the cell, at M, is 22 cm⁻¹, moving the atoms mostly perpendicular to c, with 78% of its kinetic energy on Pb and 22% on Te. Under 40 cm⁻¹ the fit can be off by tens of cm⁻¹, and can hide a weak instability. A mode can be low because its atoms are heavy, so these shares needn't show which atom is held most loosely.", "At 300 K its phonons are strongly damped. Heat then also shifts their frequencies, which is left out, and can change the value by a third or more.", "Its harmonic spectrum, by frozen waves, leaves it unsettled whether any mode is imaginary. The lowest came out at 4i cm⁻¹ at Γ.", "The remaining notes are on the crystal's structure and ground state.", "The crystal lies 44 meV per atom above another structure of this formula, a measured one (COD 9011358) in space group Fm-3m."]}, "run_times": {"this_property": ["Drawing of randomly displaced supercells: 1 s on 4 vCPUs (AMD EPYC).", "r²SCAN+rVV10 single point, 88 runs: from 8 s (16 atoms, 3×3×3 k-mesh) to 48 s (32 atoms, 45 k-points) on 16 vCPUs, summing to 26 min.", "r²SCAN DFPT permittivity and Born charges with their ground state (4 atoms, 320 k-points, further k-points of its own for the field's response): 45 s on 4 vCPUs (AMD EPYC).", "phono3py and FourPhonon, phonon Boltzmann transport with three-phonon scattering and randomly sampled four-phonon processes, after a fit of force constants to given forces (4 atoms, 3,971 three-phonon q-points): 6.4 min on 16 vCPUs (AMD EPYC).", "Together these used 8.7 vCPU-hours."]}}